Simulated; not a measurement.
{"formula": "Zr2Se", "space_group": "Pnnm", "property": "band gap", "method": {"name": "HSE06, without phonons or spin–orbit coupling", "program": "dft", "known_error": "In our tests HSE06 closed several narrow gaps, of up to 0.3 eV, and an optical one of 0.75 eV. A zero can also be false where the real crystal has a lower symmetry."}, "notes": ["The calculation keeps the crystal's symmetry, so it could miss a gap that needs orbitals or charges to order, or atoms to pair."], "caution": "The crystal's structure or ground state is in some doubt; see the notes after the results.", "values": {"band_gap_eV": 0.0}, "structure": {"cell": {"a": 12.695, "b": 15.857, "c": 3.624}, "sites": [["Zr", "4g", 0.0322, 0.1105, 0], ["Zr", "4g", 0.0843, 0.5805, 0], ["Zr", "4g", 0.3002, 0.7038, 0], ["Zr", "4g", 0.3509, 0.4767, 0], ["Zr", "4g", 0.378, 0.9236, 0], ["Zr", "4g", 0.4213, 0.247, 0], ["Se", "4g", 0.078, 0.293, 0], ["Se", "4g", 0.1833, 0.8491, 0], ["Se", "4g", 0.2534, 0.0801, 0]], "relaxed_in": "r²SCAN", "starting_structure": "a measured one from the Crystallography Open Database"}, "ground_state": {"method": "r²SCAN", "program": "dft", "energy_above_hull_meV_per_atom": 0, "band_gap_eV": 0.0, "magnetic_order": "none"}, "notes_on_the_results": {"notes": ["The remaining notes are on the crystal's structure and ground state.", "Learned potentials relaxed some other structures of this formula and put them higher, and DFT didn't calculate them, so one may still be lower."]}, "run_times": {"this_property": ["HSE06 single point with band energies (36 atoms, 12 k-points, bands at 7 k-points): 8.6 min on 32 vCPUs (AMD EPYC)."]}}